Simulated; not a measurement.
{"formula": "Nb5Fe4Si4", "space_group": "I4/m", "property": "plasma frequency and Fermi velocity", "method": {"name": "r²SCAN", "program": "The DFT code and BoltzTraP2 26.3.1", "known_error": "In our tests on 28 metals, its plasma frequencies missed the measured ones by 13% in the median and were mostly too high, most of all in the magnets Fe and FeSn, at 1.7 and 2.6 times the measured."}, "notes": ["BoltzTraP2 interpolated the bands from 4264 irreducible k-points. The sums over the Fermi surface are at 300 K, without spin–orbit coupling. The plasma frequency is Drude's, unscreened. All electrons are taken to have one mean free path λ, which isn't calculated. Correlations that make electrons heavier are left out.", "These are the figures of the magnetic order that is given, and can change much with that order.", "The remaining notes are on the crystal's structure and ground state.", "r²SCAN puts the magnetic metals Cr, Fe and Co too low in energy beside many of their compounds, so one that has been made can seem unstable, most of all where that element is among its competing phases.", "r²SCAN can give a metal moments that are too large, or that the real one lacks, and can choose the wrong order."], "caution": "The crystal's structure or ground state is in some doubt; see the notes after the results.", "values": {"plasma_frequency_eV": 1.88, "rms_fermi_velocity_1e5_m_per_s": 2.07, "resistivity_times_mean_free_path_1e-16_ohm_m2": 30.8, "lowest_plasma_frequency_eV": 1.85, "highest_plasma_frequency_eV": 1.93, "resistivity_times_mean_free_path_along_best_axis_1e-16_ohm_m2": 29.9, "resistivity_times_mean_free_path_along_worst_axis_1e-16_ohm_m2": 31.2}, "structure": {"cell": {"a": 10.414, "c": 3.452}, "sites": [["Nb", "2a", 0, 0, 0], ["Nb", "8h", 0.3002, 0.3721, 0], ["Fe", "8h", 0.099, 0.5831, 0], ["Si", "8h", 0.0603, 0.2496, 0]], "relaxed_in": "r²SCAN", "starting_structure": "a guess, made by putting other elements into another crystal's structure, and relaxing or resizing it with learned potentials"}, "ground_state": {"method": "r²SCAN", "program": "dft", "energy_above_hull_meV_per_atom": 16, "magnetic_order": "antiferromagnetic", "kind_of_order_is_decided_in_this_method": false}, "notes_on_the_results": {"notes": ["The plasma frequency is 1.85 eV in the ab plane and 1.93 along c, with a root mean square of 1.88. On their own k-mesh, these sums have 0.45 states per eV and atom at the Fermi level.", "The resistivity times λ is 31.2 × 10⁻¹⁶ Ω m² in the ab plane and 29.9 along c, with a harmonic mean of 30.8.", "The remaining notes are on the crystal's structure and ground state.", "The magnetic order is undecided, since the lowest states are too close to rank with confidence."]}, "run_times": {"this_property": ["r²SCAN single point with band energies, 28 runs (26 atoms, 324 k-points, spin-polarised): from 42 s (bands at 40 k-points) to 3.2 min (bands at 328 k-points) on 16 vCPUs (AMD EPYC), summing to 67 min.", "BoltzTraP2, band interpolation and Boltzmann transport, 5 runs (26 atoms, 24 bands): from 5 s (40 irreducible k-points) to 22 s (1,536 irreducible k-points) on 4 vCPUs (AMD EPYC), summing to 46 s.", "BoltzTraP2, band interpolation and Boltzmann transport (26 atoms, 24 bands, 4,264 irreducible k-points): 56 s on 32 vCPUs (AMD EPYC).", "Together these used 18 vCPU-hours."]}}